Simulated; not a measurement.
{"formula": "FeNi4", "space_group": "I4/m", "property": "orbital make-up of the electronic states", "method": {"name": "r²SCAN, with Löwdin's projections of the states", "program": "our DFT code", "known_error": "In our tests on 61 crystals, our DFT code and VASP agreed within 0.05 eV on a centre and 1 point on a share nine times in ten, but another choice of orbitals often changes a share by 10 to 60% of itself, and typically moves a centre by 0.1 eV, or by 0.3 for an early metal's d and 0.7 for a metal's p."}, "notes": ["Our DFT code projects the states on free atoms' orbitals, made orthogonal by Löwdin's method, and our own script averages over energy, so counts and shares are approximate.", "A shell's centre is the mean energy of the middle 80% of its filled states, over all its element's atoms, and its marks are the means around their 10% and 90% points. Its count includes its share of the bonds, so a formally empty shell has one too.", "Energies are from the Fermi level, and states are counted down to −12 eV. A shell may have gaps between its marks, so its centre is a mean and needn't be a level. Weight in a distant band can pull a mark far out, and the centre too.", "Densities of states are of both spins, and are converged to about 5%, except beside narrow peaks and in dips. Those at the Fermi level are averaged over about 0.1 eV, so beside a steep edge they take in its tail.", "The rest of the states lies in shells that aren't named, such as most elements' outer s, or in no orbital, as between the atoms. Most metals' empty p shells aren't projected on, so their neighbours' counts and shares take in part of that weight.", "The remaining notes are on the crystal's structure and ground state.", "r²SCAN puts the magnetic metals Cr, Fe and Co too low in energy beside many of their compounds, so one that has been made can seem unstable, most of all where that element is among its competing phases.", "r²SCAN can give a metal moments that are too large, or that the real one lacks, and can choose the wrong order."], "structure": {"cell": {"a": 5.539, "c": 3.514}, "sites": [["Fe", "2a", 0, 0, 0], ["Ni", "8h", 0.1985, 0.3991, 0]], "relaxed_in": "r²SCAN", "starting_structure": "a calculated one from the Alexandria database"}, "values": {"filled_shells": {"Fe 3d": {"electrons_per_atom": 6.6, "centre_eV": -3.49, "lower_mark_eV": -5.3, "upper_mark_eV": -1.2}, "Ni 3d": {"electrons_per_atom": 8.8, "centre_eV": -2.38, "lower_mark_eV": -4.4, "upper_mark_eV": -0.9}}, "states_at_the_fermi_level_per_eV_per_atom": 1.01, "mean_states_per_eV_per_atom_in_ranges_from_the_fermi_level": {"−1.5 to 0 eV": 1.52, "−0.3 to 0 eV": 0.87, "0 to 0.3 eV": 1.17, "0 to 1.5 eV": 0.85}, "shares_at_the_fermi_level_percent": {"Ni 3d": 76, "Fe 3d": 13, "the rest": 11}, "states_at_the_fermi_level_per_eV_per_atom_of_its_element": {"Fe 3d": 0.66, "Ni 3d": 0.96}}, "ground_state": {"method": "r²SCAN", "program": "our DFT code", "energy_above_hull_meV_per_atom": 44, "magnetic_order": "ferromagnetic"}, "notes_on_the_results": {"notes": ["Within 1.5 eV of the Fermi level the density of states, per eV and atom and averaged over about 0.1 eV, is highest (3.24) at −1.30 eV. Within 1.5 eV of the Fermi level it is lowest (0.35) at +0.75 eV."]}, "run_times": {"this_property": ["Our DFT code, r²SCAN single point with density of states (5 atoms, 12×12×12 k-mesh, 22×22×22 k-mesh for the density of states, spin-polarised): 46 s on 16 vCPUs (AMD EPYC)."]}}